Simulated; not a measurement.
{"material": "amorphous ZrO₂", "defect": "interstitial Au", "method": "These results are calculated by density functional theory, in the hybrid HSE06 unless a key names another functional. The film is modelled by 6 periodic cells, with no surface, which were chosen from 12 for a low energy and a wide gap. First the learned potential PET-MAD-S 1.6 quenched them from the melt at about 70 K/ps, with springs to keep hot anions from pairing. r²SCAN then aged each by keeping whichever of over 100 local disturbances lowered it, and r²SCAN+rVV10 relaxed it to zero stress. Plain r²SCAN then relaxed its atoms once more. Each site is a random hollow of a cell. The film only relaxes about the defect, and isn't melted or annealed with it, so an impurity that was there during growth may be bonded otherwise. The search can move the defect by a bond or more, and to another place at each charge. Our plane-wave PAW DFT code relaxed each charge at fixed volume and spin, first in r²SCAN (500 eV) from distorted starts and from the neighbouring charges' structures, and then in HSE06 (450 eV) from the best of those, at Γ. Spin–orbit coupling and zero-point motion are left out. Charged cells have Kumagai and Oba's correction, and vertical levels that of Gake et al., both in our own code, with the film's dielectric constants from perturbation theory in r²SCAN, at Γ in one to three of its cells.", "known_error": "In our tests, mostly on vacancies, H and main-group guests in oxides and nitrides, a site's thermodynamic level in HSE06 moved by 0.05 eV in VASP at the same structures (root mean square), by 0.2 in a cell four times as large, and by 0.2 with 60% more starts, which moved a mean of six sites by 0.1. Most hardly moved, and a few by 1 eV or more. Those starts moved HSE06's vertical levels by 0.4 eV, and formation energies in both HSE06 and r²SCAN by 0.2, apart from two sites in Si₃N₄. Where we compared them, HSE06's gaps of such cells lay from about 1.5 eV under measured ones (SiO₂ and AlN) to about 1 over (Nb₂O₅), so whether a level near an edge is in a real film's gap isn't settled.", "check_against_measurements": "In HSE06, eleven vertical levels in amorphous oxides were 0.9 eV from measured absorption, photoemission and detrapping energies (root mean square), which misses our bar of 0.6, though an absorption also has the attraction that these leave out. The error in a change was 1.2 eV, against 2.1 for predicting none. HSE06's thermodynamic levels in two silicate glasses failed against redox potentials in melts: under 80% of pairs were in order, and changes were worse than predicting none. A melt compensates each charge and these cells don't, and the errors follow the defect's charge, by about 1 eV for each unit.", "definitions": "A level is the Fermi level at which two relaxed charges are equal in energy, whatever barrier lies between them. A vertical level keeps the atoms of its first charge, and has no attraction between electron and hole. Each method's edges are its own highest filled and lowest empty levels of the same cell with nothing added. They can be tail states, and they and the film's own traps can lie on the miscoordinated atoms that a fast quench leaves. U is the level at which a charge gains an electron less that at which it loses one. It is given only at sites where every carrier is on or beside the defect, and the spin on the Au changes in both steps with no bond between anions made or broken, so its mean needn't be the difference of the mean levels. A carrier counts as spread if under about half of it lies in a sphere of 15 atoms' volume. So small a cell can't hold a shallow, hydrogen-like state. A state with no unpaired electron is spin-restricted. Each method has its own state of each charge, which is the lowest that it found, except that one with a spread carrier has to be 0.7 eV lower to count, and one with a carrier trapped elsewhere 0.5 eV. Charges that weren't tried can be lower, as the film itself can trap further carriers. A bond is any contact within 0.45 Å of the covalent radii's sum that no third atom bridges at over 80°. Formation energies have the Fermi level at the method's own valence edge, and exchange atoms with fcc Au. They leave out what the glass itself gained, where undoing the defect shows a gain. If the Au held all the change, its formal valence would be the charge. An atom's spin or share is that in its Voronoi cell.", "charges_tried": ["+3", "+2", "+1", "0", "−1"], "site": "5 of 6", "place_angstrom": [3.87, 9.46, 6.32], "the_host_cells_atoms_by_number_of_bonds_in_r2scan": {"O": {"2": 2, "3": 42, "4": 27, "5": 1}, "Zr": {"5": 1, "6": 13, "7": 16, "8": 6}}, "structure_before_relaxing_made_from_the_r2scan_host": {"lattice_angstrom": [[11.204, 0.225, 0.148], [0.222, 10.818, -0.21], [0.147, -0.21, 11.094]], "positions_angstrom": {"O1": [10.89, 10.2, 6.5], "O2": [0.36, 4.47, 8.98], "O3": [2.7, 1.7, 4.26], "O4": [1.97, 10.28, 7.81], "O5": [10.08, 2.82, 10.54], "O6": [5.48, 2.83, 4.78], "O7": [5.04, 0.45, 3.21], "O8": [6.17, 8.89, 4.09], "O9": [1.92, 9.09, 10.5], "O10": [4.14, 3.15, 9.76], "O11": [0.84, 1.11, 2.37], "O12": [7.77, 1.85, 2.73], "O13": [2.63, 1.55, 0.39], "O14": [1.19, 3.8, 0.32], "O15": [4.67, 7.08, 9.78], "O16": [3.24, 2.9, 6.46], "O17": [1.28, 7.68, 4.29], "O18": [2.52, 5.21, 7.84], "O19": [7.47, 0.06, 6.06], "O20": [2.7, 5.44, 1.47], "O21": [10.28, 1.81, 4.56], "O22": [6.87, 7.38, 0.7], "O23": [0.3, 4.13, 6.04], "O24": [10.19, 2.56, 7.76], "O25": [10.8, 9.93, 1.43], "O26": [4.38, 7.54, 1.71], "O27": [7.12, 6.85, 3.22], "O28": [11.03, 7.25, 10.78], "O29": [4.79, 0.23, 5.97], "O30": [9.69, 4.94, 4.52], "O31": [9.7, 10.87, 9.05], "O32": [9.7, 5.46, 0.85], "O33": [10.07, 2.91, 2.05], "O34": [9.14, 7.84, 1.9], "O35": [2.51, 10.11, 5.38], "O36": [2.15, 5.13, 4.26], "O37": [9.0, 8.88, 10.55], "O38": [9.23, 0.97, 0.76], "O39": [6.36, 2.26, 7.9], "O40": [8.51, 8.19, 6.68], "O41": [6.8, 10.05, 9.03], "O42": [8.43, 10.26, 3.4], "O43": [9.81, 7.74, 4.38], "O44": [4.18, 0.34, 8.48], "O45": [7.2, 5.64, 5.64], "O46": [0.42, 6.78, 6.59], "O47": [3.89, 7.79, 4.62], "O48": [4.35, 9.53, 10.66], "O49": [1.83, 1.82, 8.64], "O50": [10.95, 10.18, 3.94], "O51": [1.6, 7.66, 1.62], "O52": [2.91, 10.03, 2.82], "O53": [8.48, 4.42, 7.31], "O54": [7.82, 2.66, 5.45], "O55": [4.72, 5.53, 3.45], "O56": [4.66, 5.13, 5.95], "O57": [5.74, 7.42, 6.9], "O58": [7.32, 7.23, 9.29], "O59": [0.99, 1.46, 6.32], "O60": [2.79, 7.69, 7.61], "O61": [0.53, 0.34, 10.2], "O62": [7.14, 1.96, 10.75], "O63": [0.31, 8.46, 8.47], "O64": [6.81, 9.99, 0.74], "O65": [9.6, 6.25, 8.82], "O66": [7.54, 4.67, 2.09], "O67": [2.15, 6.25, 10.26], "O68": [5.98, 4.94, 8.21], "O69": [3.77, 3.03, 2.38], "O70": [11.19, 6.23, 2.79], "O71": [7.97, 4.44, 10.28], "O72": [5.27, 4.54, 0.44], "Zr73": [6.42, 3.89, 6.37], "Zr74": [3.07, 7.94, 0.08], "Zr75": [6.74, 1.24, 4.27], "Zr76": [5.82, 5.89, 1.76], "Zr77": [6.13, 8.51, 10.31], "Zr78": [9.62, 4.12, 9.04], "Zr79": [8.42, 3.24, 0.89], "Zr80": [3.2, 1.03, 2.34], "Zr81": [0.26, 2.06, 0.53], "Zr82": [7.96, 0.06, 10.62], "Zr83": [11.11, 0.8, 8.26], "Zr84": [11.08, 8.49, 2.81], "Zr85": [0.84, 6.49, 8.65], "Zr86": [8.92, 6.85, 10.73], "Zr87": [10.99, 9.47, 10.43], "Zr88": [6.07, 3.49, 9.68], "Zr89": [9.68, 0.8, 2.75], "Zr90": [4.27, 6.28, 7.85], "Zr91": [3.67, 3.69, 4.51], "Zr92": [6.09, 0.3, 7.6], "Zr93": [0.67, 5.75, 0.69], "Zr94": [7.34, 8.83, 2.36], "Zr95": [0.93, 0.61, 4.47], "Zr96": [1.55, 3.49, 7.53], "Zr97": [9.26, 9.5, 5.44], "Zr98": [7.84, 6.55, 7.5], "Zr99": [3.29, 3.73, 0.51], "Zr100": [2.96, 0.88, 6.88], "Zr101": [2.69, -0.08, 9.9], "Zr102": [9.7, 3.31, 5.79], "Zr103": [1.42, 8.63, 6.53], "Zr104": [9.01, 5.92, 2.86], "Zr105": [5.75, 6.85, 4.9], "Zr106": [2.85, 6.77, 3.14], "Zr107": [4.32, 9.78, 4.24], "Zr108": [0.25, 5.83, 4.84], "Au109": [3.87, 9.46, 6.32]}}, "gap_in_hse06_ev": 5.26, "gap_in_r2scan_ev": 4.09, "levels": [{"charges": "+3/+2", "above_valence_edge_in_hse06_ev": 1.31, "below_conduction_edge_in_hse06_ev": 3.95, "above_valence_edge_in_r2scan_ev": 0.58}, {"charges": "+2/+1", "above_valence_edge_in_hse06_ev": 1.24, "below_conduction_edge_in_hse06_ev": 4.02, "above_valence_edge_in_r2scan_ev": 0.55}, {"charges": "+1/0", "above_valence_edge_in_hse06_ev": 4.07, "below_conduction_edge_in_hse06_ev": 1.19, "above_valence_edge_in_r2scan_ev": 3.19}, {"charges": "0/−1", "above_valence_edge_in_hse06_ev": 3.32, "below_conduction_edge_in_hse06_ev": 1.94, "above_valence_edge_in_r2scan_ev": 2.5}, {"charges": "+3/+1", "above_valence_edge_in_hse06_ev": 1.28, "below_conduction_edge_in_hse06_ev": 3.98, "above_valence_edge_in_r2scan_ev": 0.57}, {"charges": "+1/−1", "above_valence_edge_in_hse06_ev": 3.7, "below_conduction_edge_in_hse06_ev": 1.56, "above_valence_edge_in_r2scan_ev": 2.85}], "vertical_levels": [{"from_charge": "+3", "to_charge": "+2", "above_valence_edge_in_hse06_ev": 2.89, "below_conduction_edge_in_hse06_ev": 2.37}, {"from_charge": "+2", "to_charge": "+3", "above_valence_edge_in_hse06_ev": -0.08, "below_conduction_edge_in_hse06_ev": 5.34, "notes_on_hse06": ["Here it lies within the valence band."]}, {"from_charge": "+2", "to_charge": "+1", "above_valence_edge_in_hse06_ev": 2.36, "below_conduction_edge_in_hse06_ev": 2.9}, {"from_charge": "+1", "to_charge": "+2", "above_valence_edge_in_hse06_ev": 0.12, "below_conduction_edge_in_hse06_ev": 5.14}, {"from_charge": "0", "to_charge": "+1", "above_valence_edge_in_hse06_ev": 2.41, "below_conduction_edge_in_hse06_ev": 2.85}, {"from_charge": "0", "to_charge": "−1", "above_valence_edge_in_hse06_ev": 4.46, "below_conduction_edge_in_hse06_ev": 0.8}, {"from_charge": "−1", "to_charge": "0", "above_valence_edge_in_hse06_ev": 2.3, "below_conduction_edge_in_hse06_ev": 2.96}], "u_by_charge_in_hse06_ev": {"+2": -0.07, "+1": 2.83, "0": -0.75}, "states_in_hse06": [{"charge": "+3", "unpaired_electrons": 0, "carriers": "on or beside the defect", "lowest_of_the_charges_tried_at_fermi_levels": "below 1.28 eV", "formation_energy_in_r2scan_ev": -1.2, "correction_included_in_hse06_ev": 1.51, "bonds_of_the_added_Au": "O at 1.95, O at 1.99, O at 2.07, O at 2.11 Å", "other_minima": [{"uncorrected_energy_over_this_in_hse06_ev": 0.56, "unpaired_electrons": 2, "carriers": "some trapped elsewhere in the film"}], "unpaired_electrons_tried_in_either_method": [0, 2], "starts": {"HSE06": 2, "r²SCAN": 16}, "largest_force_ev_per_angstrom": 0.029, "relaxed_positions_of_atoms_that_moved_over_0.15_angstrom": {"O10": [4.11, 3.92, 9.56], "O11": [0.97, 1.2, 2.32], "O13": [2.81, 1.61, 0.29], "O15": [4.65, 6.87, 9.87], "O18": [2.32, 5.35, 7.75], "O20": [2.78, 5.51, 1.35], "O22": [6.91, 7.24, 0.75], "O33": [10.01, 2.76, 2.0], "O38": [8.99, 0.84, 0.76], "O41": [6.63, 9.82, 8.74], "O44": [4.16, 0.08, 8.45], "O48": [4.33, 9.38, 10.57], "O57": [5.73, 7.31, 7.1], "O60": [3.31, 7.89, 7.42], "O62": [7.07, 1.84, 10.59], "O63": [0.48, 8.41, 8.52], "O68": [6.15, 4.97, 8.19], "O69": [3.65, 3.13, 2.39], "O72": [5.36, 4.28, 0.55], "Zr77": [6.08, 8.27, 10.46], "Zr79": [8.31, 3.07, 0.88], "Zr82": [7.9, -0.07, 10.56], "Zr85": [0.6, 6.4, 8.67], "Zr90": [4.23, 5.86, 8.06], "Zr92": [6.24, 0.44, 7.45], "Au109": [4.94, 8.95, 7.81]}}, {"charge": "+2", "unpaired_electrons": 1, "carriers": "on or beside the defect", "formation_energy_in_r2scan_ev": -0.61, "correction_included_in_hse06_ev": 0.88, "bonds_of_the_added_Au": "O at 1.98, O at 2.10, O at 2.16, Zr at 3.09 Å", "atoms_with_most_spin": [{"atom": "Au109", "spin": 0.37}, {"atom": "O60", "spin": 0.35, "from_the_added_atom_angstrom": 2.2, "bonds": "Zr at 2.11, Au at 2.16, Zr at 2.21 Å"}], "unpaired_electrons_tried_in_either_method": [1], "starts": {"HSE06": 1, "r²SCAN": 14}, "largest_force_ev_per_angstrom": 0.039, "relaxed_positions_of_atoms_that_moved_over_0.15_angstrom": {"O10": [4.12, 3.94, 9.56], "O13": [2.84, 1.61, 0.28], "O18": [2.31, 5.26, 7.75], "O44": [4.17, 0.1, 8.41], "O57": [5.62, 7.26, 7.0], "O60": [3.04, 7.64, 7.47], "O68": [6.15, 4.98, 8.18], "O72": [5.34, 4.33, 0.54], "Zr85": [0.64, 6.41, 8.65], "Zr90": [4.19, 5.85, 8.07], "Zr92": [6.22, 0.4, 7.54], "Au109": [4.76, 8.94, 7.61]}}, {"charge": "+1", "unpaired_electrons": 0, "carriers": "on or beside the defect", "lowest_of_the_charges_tried_at_fermi_levels": "above 1.28 eV and below 3.70 eV", "formation_energy_in_r2scan_ev": -0.06, "correction_included_in_hse06_ev": 0.38, "bonds_of_the_added_Au": "O at 1.99, O at 2.08, Zr at 2.74, Zr at 3.11 Å", "unpaired_electrons_tried_in_either_method": [0, 2], "starts": {"HSE06": 1, "r²SCAN": 12}, "largest_force_ev_per_angstrom": 0.033, "relaxed_positions_of_atoms_that_moved_over_0.15_angstrom": {"O10": [4.13, 3.88, 9.6], "O13": [2.81, 1.61, 0.29], "O18": [2.35, 5.13, 7.74], "O29": [4.86, 0.38, 5.92], "O40": [8.37, 8.16, 6.63], "O44": [4.19, 0.14, 8.42], "O57": [5.53, 7.26, 6.98], "O60": [2.73, 7.52, 7.65], "O68": [6.13, 4.99, 8.19], "O72": [5.34, 4.37, 0.56], "Zr90": [4.16, 5.9, 8.07], "Zr96": [1.43, 3.39, 7.51], "Au109": [4.77, 9.01, 7.56]}}, {"charge": "0", "unpaired_electrons": 1, "carriers": "on or beside the defect", "formation_energy_in_r2scan_ev": 3.14, "bonds_of_the_added_Au": "O at 2.15, O at 2.40, Zr at 2.73, Zr at 3.25, Zr at 3.27 Å", "atoms_with_most_spin": [{"atom": "Au109", "spin": 0.39}, {"atom": "O44", "spin": 0.15, "from_the_added_atom_angstrom": 2.7, "bonds": "Zr at 2.07, Zr at 2.12, Zr at 2.20 Å"}, {"atom": "O57", "spin": 0.14, "from_the_added_atom_angstrom": 2.1, "bonds": "Zr at 2.10, Au at 2.15, Zr at 2.23, Zr at 2.30 Å"}], "unpaired_electrons_tried_in_either_method": [1], "starts": {"HSE06": 1, "r²SCAN": 13}, "largest_force_ev_per_angstrom": 0.013, "relaxed_positions_of_atoms_that_moved_over_0.15_angstrom": {"O10": [4.12, 3.9, 9.6], "O13": [2.79, 1.63, 0.33], "O18": [2.37, 5.14, 7.75], "O29": [4.83, 0.47, 5.9], "O44": [4.18, 0.65, 8.59], "O57": [5.68, 7.15, 6.98], "O60": [2.75, 7.51, 7.64], "O68": [6.13, 4.95, 8.2], "O72": [5.34, 4.36, 0.56], "Zr90": [4.19, 5.88, 8.07], "Zr96": [1.42, 3.41, 7.49], "Au109": [4.64, 8.98, 7.41]}}, {"charge": "−1", "unpaired_electrons": 0, "carriers": "on or beside the defect", "lowest_of_the_charges_tried_at_fermi_levels": "above 3.70 eV", "formation_energy_in_r2scan_ev": 5.64, "correction_included_in_hse06_ev": -0.23, "bonds_of_the_added_Au": "O at 2.26, O at 2.44, Zr at 2.66, Zr at 2.92, Zr at 2.98 Å", "unpaired_electrons_tried_in_either_method": [0], "starts": {"HSE06": 1, "r²SCAN": 11}, "largest_force_ev_per_angstrom": 0.04, "relaxed_positions_of_atoms_that_moved_over_0.15_angstrom": {"O6": [5.54, 2.97, 4.66], "O10": [4.11, 3.87, 9.62], "O13": [2.76, 1.63, 0.35], "O18": [2.39, 5.14, 7.74], "O29": [4.88, 0.66, 5.82], "O44": [4.18, 0.79, 8.66], "O52": [2.91, 10.15, 2.93], "O57": [5.72, 7.08, 7.01], "O60": [2.77, 7.52, 7.64], "O72": [5.34, 4.37, 0.56], "Zr90": [4.22, 5.91, 8.05], "Au109": [4.61, 9.05, 7.14]}}]}